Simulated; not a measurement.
{"formula": "C17H13NO3", "space_group": "P-1", "property": "electric field gradients and quadrupole couplings", "method": {"name": "r²SCAN+rVV10", "program": "dft", "known_error": "In our tests on 74 crystals, 83 quadrupole couplings of various elements lay typically 10% from the measured ones, and within 25% four times in five, though small ones can be far off."}, "notes": ["The gradients are for atoms at rest. Vzz is the tensor's principal value of largest size. A coupling is the size of eQVzz/h, for the isotope's tabulated quadrupole moment Q (Stone, IAEA, INDC(NDS)-0833, 2021). A site's number counts its element's sites in the structure's order.", "Our tests had no ²H, and no ¹⁴N in a molecule. Where water or a CH₃, NH₃ or NH₄ group turns, a measured coupling is an average, and can be far smaller.", "The remaining notes are on the crystal's structure and ground state.", "In a crystal of molecules, the gap in r²SCAN+rVV10 was typically 35 to 45% narrower than by G₀W₀ in our tests."], "values": {"sites": {"C1": {"Vzz_1e21_V_per_m2": 2.66, "asymmetry": 0.2}, "C2": {"Vzz_1e21_V_per_m2": 3.04, "asymmetry": 0.1}, "C3": {"Vzz_1e21_V_per_m2": -3.54, "asymmetry": 0.22}, "C4": {"Vzz_1e21_V_per_m2": 2.97, "asymmetry": 0.14}, "C5": {"Vzz_1e21_V_per_m2": 2.14, "asymmetry": 0.08}, "C6": {"Vzz_1e21_V_per_m2": 3.25, "asymmetry": 0.05}, "C7": {"Vzz_1e21_V_per_m2": 2.63, "asymmetry": 0.48}, "C8": {"Vzz_1e21_V_per_m2": -2.94, "asymmetry": 0.3}, "C9": {"Vzz_1e21_V_per_m2": -3.94, "asymmetry": 0.44}, "C10": {"Vzz_1e21_V_per_m2": 2.27, "asymmetry": 0.38}, "C11": {"Vzz_1e21_V_per_m2": 2.81, "asymmetry": 0.18}, "C12": {"Vzz_1e21_V_per_m2": 3.99, "asymmetry": 0.19}, "C13": {"Vzz_1e21_V_per_m2": 2.07, "asymmetry": 0.28}, "C14": {"Vzz_1e21_V_per_m2": 3.4, "asymmetry": 0.02}, "C15": {"Vzz_1e21_V_per_m2": 3.56, "asymmetry": 0.17}, "C16": {"Vzz_1e21_V_per_m2": 3.37, "asymmetry": 0.2}, "C17": {"Vzz_1e21_V_per_m2": 2.91, "asymmetry": 0.1}, "H1": {"Vzz_1e21_V_per_m2": 2.77, "asymmetry": 0.08, "isotope": "2H", "quadrupole_coupling_size_MHz": 0.191, "highest_NQR_line_MHz": 0.147}, "H2": {"Vzz_1e21_V_per_m2": 2.92, "asymmetry": 0.06, "isotope": "2H", "quadrupole_coupling_size_MHz": 0.202, "highest_NQR_line_MHz": 0.155}, "H3": {"Vzz_1e21_V_per_m2": 2.9, "asymmetry": 0.06, "isotope": "2H", "quadrupole_coupling_size_MHz": 0.2, "highest_NQR_line_MHz": 0.153}, "H4": {"Vzz_1e21_V_per_m2": 2.94, "asymmetry": 0.05, "isotope": "2H", "quadrupole_coupling_size_MHz": 0.203, "highest_NQR_line_MHz": 0.155}, "H5": {"Vzz_1e21_V_per_m2": 2.88, "asymmetry": 0.05, "isotope": "2H", "quadrupole_coupling_size_MHz": 0.199, "highest_NQR_line_MHz": 0.152}, "H6": {"Vzz_1e21_V_per_m2": 2.84, "asymmetry": 0.05, "isotope": "2H", "quadrupole_coupling_size_MHz": 0.196, "highest_NQR_line_MHz": 0.15}, "H7": {"Vzz_1e21_V_per_m2": 2.89, "asymmetry": 0.05, "isotope": "2H", "quadrupole_coupling_size_MHz": 0.199, "highest_NQR_line_MHz": 0.152}, "H8": {"Vzz_1e21_V_per_m2": 2.89, "asymmetry": 0.06, "isotope": "2H", "quadrupole_coupling_size_MHz": 0.2, "highest_NQR_line_MHz": 0.153}, "H9": {"Vzz_1e21_V_per_m2": 2.84, "asymmetry": 0.05, "isotope": "2H", "quadrupole_coupling_size_MHz": 0.197, "highest_NQR_line_MHz": 0.15}, "H10": {"Vzz_1e21_V_per_m2": 2.82, "asymmetry": 0.04, "isotope": "2H", "quadrupole_coupling_size_MHz": 0.195, "highest_NQR_line_MHz": 0.148}, "H11": {"Vzz_1e21_V_per_m2": 2.63, "asymmetry": 0.07, "isotope": "2H", "quadrupole_coupling_size_MHz": 0.182, "highest_NQR_line_MHz": 0.14}, "H12": {"Vzz_1e21_V_per_m2": 2.78, "asymmetry": 0.08, "isotope": "2H", "quadrupole_coupling_size_MHz": 0.192, "highest_NQR_line_MHz": 0.148}, "H13": {"Vzz_1e21_V_per_m2": 2.68, "asymmetry": 0.08, "isotope": "2H", "quadrupole_coupling_size_MHz": 0.185, "highest_NQR_line_MHz": 0.142}, "O1": {"Vzz_1e21_V_per_m2": 15.6, "asymmetry": 0.17, "isotope": "17O", "quadrupole_coupling_size_MHz": 9.63, "highest_NQR_line_MHz": 2.87}, "O2": {"Vzz_1e21_V_per_m2": -15.0, "asymmetry": 0.25, "isotope": "17O", "quadrupole_coupling_size_MHz": 9.26, "highest_NQR_line_MHz": 2.74}, "O3": {"Vzz_1e21_V_per_m2": -16.7, "asymmetry": 0.01, "isotope": "17O", "quadrupole_coupling_size_MHz": 10.4, "highest_NQR_line_MHz": 3.11}, "N": {"Vzz_1e21_V_per_m2": -8.69, "asymmetry": 0.01, "Vzz_axis": "at 86° to its shortest bond (to C)", "isotope": "14N", "quadrupole_coupling_size_MHz": 4.3, "highest_NQR_line_MHz": 3.23}}}, "structure": {"cell": {"a": 7.336, "b": 9.205, "c": 10.309, "alpha": 89.23, "beta": 72.17, "gamma": 73.19}, "sites": [["C", "2i", 0.0002, 0.1632, 0.1304], ["C", "2i", 0.0148, 0.0266, 0.7063], ["C", "2i", 0.0165, 0.4935, 0.7786], ["C", "2i", 0.0918, 0.9402, 0.7998], ["C", "2i", 0.1414, 0.3522, 0.7748], ["C", "2i", 0.1586, 0.9866, 0.3146], ["C", "2i", 0.166, 0.4403, 0.0998], ["C", "2i", 0.1705, 0.1787, 0.1549], ["C", "2i", 0.1829, 0.5209, 0.5514], ["C", "2i", 0.1909, 0.616, 0.4452], ["C", "2i", 0.2526, 0.0882, 0.2443], ["C", "2i", 0.306, 0.2822, 0.6533], ["C", "2i", 0.3186, 0.3754, 0.5362], ["C", "2i", 0.3374, 0.5637, 0.3207], ["C", "2i", 0.4622, 0.2326, 0.9884], ["C", "2i", 0.4655, 0.325, 0.4088], ["C", "2i", 0.4749, 0.4176, 0.3019], ["H", "2i", 0.0618, 0.7658, 0.94], ["H", "2i", 0.0922, 0.1027, 0.6495], ["H", "2i", 0.0827, 0.7283, 0.4637], ["H", "2i", 0.1146, 0.2894, 0.8644], ["H", "2i", 0.2248, 0.9535, 0.8174], ["H", "2i", 0.2229, 0.9194, 0.3857], ["H", "2i", 0.3458, 0.6365, 0.2371], ["H", "2i", 0.386, 0.0995, 0.2624], ["H", "2i", 0.41, 0.6197, 0.7964], ["H", "2i", 0.4285, 0.7876, 0.6016], ["H", "2i", 0.4545, 0.2046, 0.8877], ["H", "2i", 0.4552, 0.8707, 0.9771], ["H", "2i", 0.4611, 0.681, 0.0189], ["O", "2i", 0.0347, 0.5787, 0.6715], ["O", "2i", 0.2301, 0.528, 0.0198], ["O", "2i", 0.4237, 0.154, 0.6486], ["N", "2i", 0.2618, 0.2889, 0.0883]], "relaxed_in": "r²SCAN+rVV10", "starting_structure": "a measured one from the Crystallography Open Database"}, "ground_state": {"method": "r²SCAN+rVV10", "program": "dft", "energy_above_hull_meV_per_atom": 225, "magnetic_order": "none"}, "notes_on_the_results": {"notes": ["By Löwdin's projections, N's p orbital along the axis of Vzz holds 1.57 electrons, and the two across it 1.18 each on average. These counts move charge from anions to cations, so they compare only between sites with like neighbours, and to about 0.03 electron. In our tests such counts followed large changes of a gradient, but not always those of about 10%."]}, "run_times": {"this_property": ["r²SCAN+rVV10 single point with electric field gradients (68 atoms, 75 k-points): 46 s on 16 vCPUs (Intel Xeon).", "r²SCAN+rVV10 single point (68 atoms, 75 k-points): 72 s on 16 vCPUs (Intel Xeon).", "Together these used 31 vCPU-minutes."]}}